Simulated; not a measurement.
{"formula": "Ca2Ir5B4", "space_group": "Fmmm", "property": "surface energy and work function", "of": {"face": "(0 1 0)", "terminations": ["2 B, with 4 Ir at 0.90 Å beneath it as cut", "Ca2Ir, with 2 B at 1.56 Å beneath it as cut"]}, "method": {"name": "r²SCAN on a slab", "program": "dft", "known_error": "In our r²SCAN tests, work functions were 0.2 eV too low on average and up to 0.7 (37 faces of 16 crystals), and five elements' mean surface energies within 21% of measurement; compounds' are untested."}, "notes": ["The surface stress is rough: in our test on one face of a metal, it went from 0.8 to 1.9 N/m with the mesh and the thickness.", "The cut breaks 25.8 Ca–Ir (3.07 to 3.23 Å), 19.4 Ca–B (3.00 to 3.16 Å), 6.5 Ir–B (2.15 Å) and 6.5 Ir–Ir (2.81 Å) bonds per nm², for the two new faces together.", "The slab's two sides differ, so its energy and stress are their means, and any pair of numbers is in the order of the terminations.", "The slab is bare and stoichiometric. A learned potential (PET-OMat) chose its cut and starting positions, from which r²SCAN relaxed it, with its middle held. A reconstruction may have been missed, and no other thickness was tried.", "The values leave out spin–orbit coupling."], "structure": {"cell": {"a": 5.499, "b": 9.816, "c": 11.273}, "sites": [["Ca", "8i", 0, 0, 0.3597], ["Ir", "4a", 0, 0, 0], ["Ir", "8e", 0.25, 0.25, 0], ["Ir", "8f", 0.25, 0.25, 0.25], ["B", "16m", 0, 0.1586, 0.1319]], "relaxed_in": "r²SCAN", "starting_structure": "a calculated one, made by putting other elements into a structure from the Materials Project or the Crystallography Open Database and relaxing it with the learned potential PET-OMat", "slab": {"atoms": 33, "thickness_A": 14.7, "surface_cell": {"a": 5.5, "b": 6.27, "gamma": 64.0}}}, "values": {"mean_surface_energy_J_per_m2": 1.85, "work_function_eV": [5.38, 3.9], "mean_tensile_surface_stress_averaged_over_directions_N_per_m": 0.3, "outer_atoms_move_out_from_slab_middle_A": [{"B": -0.31}, {"Ca": -0.06, "Ir": -0.04}]}, "ground_state": {"method": "r²SCAN", "program": "dft", "energy_above_hull_meV_per_atom": 10, "magnetic_order": "none"}, "notes_on_the_results": {"notes": ["Another cut of this face gives 1.77 J/m²."]}, "run_times": {"this_property": ["The learned potential PET-OMat, first guess at the structure, which DFT may not use (11 atoms): 17 s on 4 vCPUs (Intel Xeon).", "The learned potential PET-OMat, screening and relaxations of candidate slabs, 3 runs (at most 112 atoms): from 74 s (1 face) to 7.4 min (13 faces) on 16 vCPUs (AMD EPYC), summing to 10 min.", "r²SCAN relaxation in a fixed cell, 6 runs (cell with vacuum): from 23 s (22 atoms, 49 k-points, 4 steps) to 2.0 min (33 atoms, 42 k-points, 8 steps) on 16 vCPUs, summing to 6.7 min.", "r²SCAN single point, 12 runs: from 13 s (11 atoms, 1,400 k-points) to 3.1 min (33 atoms, 90 k-points, cell with vacuum) on 16 vCPUs, summing to 12 min.", "Together these used 7.7 vCPU-hours.", "These runs were for 6 cuts of its faces together."]}}